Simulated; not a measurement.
{"formula": "Li2Mg2IrAuIn2", "space_group": "P-4m2", "property": "Mössbauer parameters", "of": {"nucleus": "197Au"}, "method": {"name": "r²SCAN", "program": "dft", "known_error": "Those of linear gold(I) were 11 to 38% too small, and those of square-planar gold(III) up to 1.9 mm/s off, most of all where the measured one is near zero."}, "notes": ["Spin–orbit coupling is left out, which can move the gradients at and beside Ir, Au and In. In our tests it moved some heavy elements' by next to nothing, and Bi's in Bi₂Se₃ by over half.", "The line was fitted to shifts from −1.47 to +2.45 mm/s, so one outside that range may be further off."], "structure": {"cell": {"a": 4.575, "c": 6.55}, "sites": [["Li", "1a", 0, 0, 0], ["Li", "1c", 0.5, 0.5, 0.5], ["Mg", "2g", 0, 0.5, 0.2388], ["Ir", "1b", 0.5, 0.5, 0], ["Au", "1d", 0, 0, 0.5], ["In", "2g", 0, 0.5, 0.7653]], "relaxed_in": "r²SCAN", "starting_structure": "a calculated one from the Open Quantum Materials Database"}, "values": {"sites": {"Au": {"isomer_shift_mm_per_s": null, "quadrupole_splitting_mm_per_s": 0.14, "Vzz_1e21_V_per_m2": 1.31, "asymmetry": 0, "Vzz_axis": "along c"}}}, "ground_state": {"method": "r²SCAN", "program": "dft", "energy_above_hull_meV_per_atom": 0, "magnetic_order": "none"}, "notes_on_the_results": {"notes": ["The parameters are for atoms at rest. Velocities are for the γ ray of 77.3 keV. The splitting has the sign of eQVzz, for the ground level's tabulated quadrupole moment Q of +547 mb (Stone, IAEA, INDC(NDS)-0833, 2021).", "At Au the isomer shift comes out as +4.47 mm/s.", "At Au, a coarser mesh of k-points changes the quadrupole splitting by 0.03 mm/s.", "By Löwdin's projections in the DFT code, Au's d orbitals hold 9.72 electrons, and dxy + dx²−y² − (dxz + dyz)/2 − dz² is 0.00, with z along the axis of Vzz. These counts move charge from anions to cations, so they compare only between sites with like neighbours, and to about 0.03 electron. A positive imbalance makes Vzz more positive, but uneven p orbitals, which aren't counted, often outweigh it.", "The isomer shift is against a source in Pt, from the density at the nucleus by a straight line that is fitted to the measured shifts of 12 sites. It misses those by nearly a fifth of their range, so the shift isn't given as a value."]}, "run_times": {"this_property": ["r²SCAN single point with electric field gradients (8 atoms, 2,916 k-points): 2.4 min on 4 vCPUs (Intel Xeon).", "r²SCAN single point with electric field gradients on a coarser k-mesh as a check (8 atoms, 1,372 k-points): 26 s on 4 vCPUs (Intel Xeon).", "r²SCAN single point (8 atoms, 640 k-points): 38 s on 4 vCPUs (Intel Xeon).", "Together these used 14 vCPU-minutes."]}}